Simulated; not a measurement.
{"material": "BaTiO₃/Sr₀.₅Pb₀.₅Zr₀.₂₅Sn₀.₇₅O₃ on BaTiO₃(001)", "family": "junctions of perovskite oxides", "design": {"substrate": "BaTiO3", "face": "001", "first": "BaTiO3", "second": "Sr0.5Pb0.5Zr0.25Sn0.75O3"}, "junction": "BaTiO₃/Sr₀.₅Pb₀.₅Zr₀.₂₅Sn₀.₇₅O₃ on BaTiO₃(001)", "structure": "perovskite", "substrate": "BaTiO₃", "face": "(001)", "method": {"program": "dft", "version": "0.2.0 for most permittivities and relaxations of superlattices", "settings": "PAW at 520 eV. Each layer is relaxed in r²SCAN as a strained bulk crystal. Its band edges are those of a dielectric-dependent hybrid, which is PBE0 with its share of exact exchange set once to the inverse of the layer's electronic permittivity in r²SCAN. r²SCAN adds the shifts from a finer k-mesh and from spin–orbit coupling. The potentials at the atoms of an r²SCAN superlattice line up the two layers, whose middles are held while the interfaces relax, and the barriers are the mean of its two interfaces'."}, "check_against_measurements": {"summary": "The barrier for holes was compared with five measured junctions (Schafranek et al., 2011; Treske et al., 2015; Baniecki et al., 2017; Kim et al., 2019; Hoffmann et al., 2026), which are too few for a verdict. Two of the five are photoemission values that their authors think 0.3 and 0.4 eV too small, and two more junctions were left out since laboratories disagree. Its mean error was 0.58 eV in a value, more than the measured values' mean size of 0.34 eV, and 0.43 eV in a change between two junctions, which beats predicting no change (0.73 eV) only through one of the five. Two barriers calculated as 1.1 eV were measured as 0.16 and 0.30 eV, and one calculated as −0.54 eV as 0.15 eV. HSE06, which hadn't been chosen beforehand, did better on the same five, with 0.37 eV in a value and 0.16 eV in a change. The barrier for electrons did worse than predicting no change, with a mean error of 1.2 eV on six junctions, whose values were derived from valence offsets and gaps, or from tunnelling fits that their authors call underestimates (Kim et al., 2017 and 2019; Cho et al., 2021). Alloys and the gaps are unchecked.", "properties": {"barrier for holes": {"bar": "missed, with too few cases, an error in a change of 0.43 eV, against a bar of 0.35 and 0.73 for predicting no change, and an error in a value of 0.58 eV, against a bar of 0.17", "least_change_taken_as_resolved": "0.75 eV"}}, "failed": {"barrier for electrons": "an error in a change of 0.83 eV, against a bar of 0.13 and 0.27 for predicting no change"}}, "warnings": "An alloy is one small ordered cell, the interfaces are undoped, and the atoms don't vibrate. Whether a layer could be grown, or would relax its strain, separate or take another structure, is untested. Each bulk layer keeps a centre of inversion, so a ferroelectric is calculated unpolarised. The superlattice's free planes can polarise. In five junctions with a titanate, barring their moves in the plane changed the r²SCAN line-up by up to 0.05 eV. Relaxed in the DFT code's r²SCAN, eleven alloys' lattice constants lay from 0.1% below to 0.8% above the interpolated ones, so an alloy's strains can be out by that much. Two B cations in equal amounts are in rock-salt order, whose gap may be far from a random alloy's. The layers share an AO plane at one interface and a BO₂ plane at the other, and the barriers are the mean of the two. Those planes leave no charge even where the cations' valences differ, so any electron gas is left out.", "definitions": "The barrier for electrons is the second layer's conduction edge less the first's, and that for holes is the first's valence edge less the second's. Of the four methods, the last is the result, and the only one that the check against measurements speaks of. The substrate only sets the lattice in the plane. Strain is positive under tension, against a lattice that in an alloy is interpolated linearly between calculated ones.", "barriers_from_the_first_layer_into_the_second_eV": {"r²SCAN": {"electrons": 1.431, "holes": -0.247}, "HSE06": {"electrons": 1.303, "holes": -0.457}, "dielectric-dependent hybrid": {"electrons": 1.436, "holes": -0.177}, "that hybrid with spin–orbit coupling": {"electrons": 1.414, "holes": -0.176}}, "calculated_alignment": "staggered (type II)", "layers": [{"material": "BaTiO₃", "is_an_ordered_model_of_an_alloy": false, "strains_along_the_cell_vectors_in_the_plane_percent": [0.0, 0.0], "principal_strains_in_the_plane_percent": [0.0, 0.0], "strain_along_the_growth_percent": -0.01, "mean_bonds_A": {"Ti–O": 1.997}, "mean_B_O_B_angles_degrees": {"in the plane": 180.0, "across the plane": 180.0}, "electronic_permittivity_r2scan": 6.04, "share_of_exact_exchange": 0.165, "orbitals_of_the_edges_r2scan": {"valence": {"O 2p": 1.0}, "conduction": {"Ti 3d": 1.0}}, "gap_eV": {"r²SCAN": 2.173, "HSE06": 3.222, "dielectric-dependent hybrid": 3.203, "that hybrid with spin–orbit coupling": 3.187}, "structure_before_relaxing_A": {"symbols": ["O", "O", "O", "O", "O", "O", "O", "O", "O", "O", "O", "O", "Ti", "Ti", "Ti", "Ti", "Ba", "Ba", "Ba", "Ba"], "cell": [[5.649, 0.0, 0.0], [0.0, 5.649, 0.0], [0.0, 0.0, 7.988]], "positions": [[1.271025, 1.553475, -0.199722], [4.095525, 1.271025, 0.199722], [1.553475, 4.377975, -0.199722], [4.377975, 4.095525, 0.199722], [0.282418, 0.0, 1.997], [2.542082, 2.8245, 1.997], [1.271025, 1.553475, 4.193722], [4.095525, 1.271025, 3.794278], [1.553475, 4.377975, 4.193722], [4.377975, 4.095525, 3.794278], [-0.282418, 0.0, 5.991], [3.106918, 2.8245, 5.991], [0.0, 0.0, 0.0], [2.8245, 2.8245, 0.0], [0.0, 0.0, 3.994], [2.8245, 2.8245, 3.994], [2.8245, 0.0, 1.997], [0.0, 2.8245, 1.997], [2.8245, 0.0, 5.991], [0.0, 2.8245, 5.991]]}, "structure_after_relaxing_A": {"symbols": ["O", "O", "O", "O", "O", "O", "O", "O", "O", "O", "O", "O", "Ti", "Ti", "Ti", "Ti", "Ba", "Ba", "Ba", "Ba"], "cell": [[5.649, 0.0, 0.0], [0.0, 5.649, 0.0], [0.0, 0.0, 7.987592]], "positions": [[1.412402, 1.412211, 7.987475], [4.236902, 1.412289, 0.000116], [1.412098, 4.236711, 7.987475], [4.236598, 4.236789, 0.000116], [0.000198, -4.3e-05, 1.996898], [2.824302, 2.824457, 1.996898], [1.412402, 1.412211, 3.993912], [4.236902, 1.412289, 3.99368], [1.412098, 4.236711, 3.993912], [4.236598, 4.236789, 3.99368], [5.648802, 4.3e-05, 5.990694], [2.824698, 2.824543, 5.990694], [0.0, 0.0, -0.0], [2.8245, 2.8245, -0.0], [-0.0, 0.0, 3.993796], [2.8245, 2.8245, 3.993796], [2.824537, -9e-06, 1.996898], [-3.7e-05, 2.824491, 1.996898], [2.824463, 9e-06, 5.990694], [3.7e-05, 2.824509, 5.990694]]}}, {"material": "Sr₀.₅Pb₀.₅Zr₀.₂₅Sn₀.₇₅O₃", "is_an_ordered_model_of_an_alloy": true, "strains_along_the_cell_vectors_in_the_plane_percent": [-1.98, -1.98], "principal_strains_in_the_plane_percent": [-1.98, -1.98], "strain_along_the_growth_percent": 2.27, "mean_bonds_A": {"Zr–O": 2.078, "Sn–O": 2.053}, "mean_B_O_B_angles_degrees": {"in the plane": 156.3, "across the plane": 167.8}, "electronic_permittivity_r2scan": 4.74, "share_of_exact_exchange": 0.211, "orbitals_of_the_edges_r2scan": {"valence": {"O 2s": 0.008, "O 2p": 0.704, "Sn 5p": 0.014, "Pb 6s": 0.267, "Pb 6p": 0.006}, "conduction": {"O 2s": 0.159, "O 2p": 0.243, "Zr 5s": 0.013, "Zr 4d": 0.02, "Sn 5s": 0.499, "Sr 5s": 0.022, "Pb 6s": 0.026, "Pb 6p": 0.014}}, "gap_eV": {"r²SCAN": 3.357, "HSE06": 4.068, "dielectric-dependent hybrid": 4.462, "that hybrid with spin–orbit coupling": 4.425}, "structure_before_relaxing_A": {"symbols": ["O", "O", "O", "O", "O", "O", "O", "O", "O", "O", "O", "O", "Zr", "Sn", "Sn", "Sn", "Sr", "Pb", "Sr", "Pb"], "cell": [[5.649, 0.0, 0.0], [0.0, 5.649, 0.0], [0.0, 0.0, 8.248288]], "positions": [[1.271025, 1.553475, -0.20621], [4.095525, 1.271025, 0.20621], [1.553475, 4.377975, -0.20621], [4.377975, 4.095525, 0.20621], [0.282446, 0.0, 2.062072], [2.542054, 2.8245, 2.062072], [1.553475, 1.271025, 4.330354], [4.377975, 1.553475, 3.917934], [1.271025, 4.095525, 4.330354], [4.095525, 4.377975, 3.917934], [-0.282446, 0.0, 6.186216], [3.106946, 2.8245, 6.186216], [0.0, 0.0, 0.0], [2.8245, 2.8245, 0.0], [0.0, 0.0, 4.124144], [2.8245, 2.8245, 4.124144], [2.8245, 0.0, 2.062072], [0.0, 2.8245, 2.062072], [2.8245, 0.0, 6.186216], [0.0, 2.8245, 6.186216]]}, "structure_after_relaxing_A": {"symbols": ["O", "O", "O", "O", "O", "O", "O", "O", "O", "O", "O", "O", "Zr", "Sn", "Sn", "Sn", "Sr", "Pb", "Sr", "Pb"], "cell": [[5.649, 0.0, 0.0], [0.0, 5.649, 0.0], [-0.028564, -0.051205, 8.334926]], "positions": [[1.122051, 1.650006, 8.308242], [3.920821, 1.122503, 0.148071], [1.699615, 4.475292, 8.186856], [4.498384, 3.947789, 0.026684], [0.136392, -0.151545, 2.105431], [2.602892, 2.93305, 2.095117], [1.697702, 1.090101, 4.189102], [4.479844, 1.646823, 3.979755], [1.140592, 3.950972, 4.355172], [3.922733, 4.507693, 4.145824], [5.484044, 0.10034, 6.229496], [3.017544, 2.664744, 6.239809], [0.0, -0.0, -0.0], [2.8245, 2.8245, -0.0], [-0.014282, -0.025603, 4.167463], [2.810218, 2.798897, 4.167463], [2.810823, -0.017634, 2.112821], [0.076094, 2.874194, 2.091033], [2.809613, -0.033572, 6.222105], [-0.104658, 2.7236, 6.243893]]}}], "superlattice": {"thicknesses_A": {"BaTiO₃": 22.0, "Sr₀.₅Pb₀.₅Zr₀.₂₅Sn₀.₇₅O₃": 27.1}, "atoms_held": [1, 3, 6, 8, 11, 14, 17, 20, 23, 26, 29, 31, 34, 36, 39, 42, 45, 48, 51, 53, 56, 59, 63, 66, 70, 73, 76, 79, 82, 85, 89, 92, 95, 98, 102, 105, 108, 111, 115, 118], "structure_before_relaxing_A": {"symbols": ["O", "O", "O", "O", "O", "O", "O", "O", "O", "O", "O", "O", "O", "O", "O", "O", "O", "O", "O", "O", "O", "O", "O", "O", "O", "O", "O", "O", "O", "O", "O", "O", "O", "Ti", "Ti", "Ti", "Ti", "Ti", "Ti", "Ti", "Ti", "Ti", "Ti", "Ti", "Ba", "Ba", "Ba", "Ba", "Ba", "Ba", "Ba", "Ba", "Ba", "Ba", "Ba", "O", "O", "O", "O", "O", "O", "O", "O", "O", "O", "O", "O", "O", "O", "O", "O", "O", "O", "O", "O", "O", "O", "O", "O", "O", "O", "O", "O", "O", "O", "O", "O", "O", "O", "O", "O", "O", "O", "O", "Zr", "Zr", "Zr", "Sn", "Sn", "Sn", "Sn", "Sn", "Sn", "Sn", "Sn", "Sn", "Sn", "Sr", "Sr", "Sr", "Pb", "Pb", "Pb", "Sr", "Sr", "Sr", "Sr", "Pb", "Pb", "Pb"], "cell": [[5.649, 0.0, 0.0], [0.0, 5.649, 0.0], [-0.092833, -0.166416, 49.054388]], "positions": [[1.319569, 1.245795, 49.054271], [1.412402, 1.412211, 7.987475], [1.412402, 1.412211, 15.975067], [4.236902, 1.412289, 7.987708], [4.236902, 1.412289, 15.9753], [1.319265, 4.070295, 49.054271], [1.412098, 4.236711, 7.987475], [1.412098, 4.236711, 15.975067], [4.236598, 4.236789, 7.987708], [4.236598, 4.236789, 15.9753], [0.000198, -4.3e-05, 1.996898], [0.000198, -4.3e-05, 9.98449], [0.000198, -4.3e-05, 17.972082], [2.824302, 2.824457, 1.996898], [2.824302, 2.824457, 9.98449], [2.824302, 2.824457, 17.972082], [1.412402, 1.412211, 3.993912], [1.412402, 1.412211, 11.981504], [1.412402, 1.412211, 19.969096], [4.236902, 1.412289, 3.99368], [4.236902, 1.412289, 11.981272], [4.236902, 1.412289, 19.968864], [1.412098, 4.236711, 3.993912], [1.412098, 4.236711, 11.981504], [1.412098, 4.236711, 19.969096], [4.236598, 4.236789, 3.99368], [4.236598, 4.236789, 11.981272], [4.236598, 4.236789, 19.968864], [-0.000198, 4.3e-05, 5.990694], [-0.000198, 4.3e-05, 13.978286], [2.824698, 2.824543, 5.990694], [2.824698, 2.824543, 13.978286], [2.824698, 2.824543, 21.965878], [-0.0, -0.0, 0.0], [-0.0, -0.0, 7.987592], [-0.0, -0.0, 15.975184], [2.8245, 2.8245, 7.987592], [2.8245, 2.8245, 15.975184], [-0.0, -0.0, 3.993796], [-0.0, -0.0, 11.981388], [-0.0, -0.0, 19.96898], [2.8245, 2.8245, 3.993796], [2.8245, 2.8245, 11.981388], [2.8245, 2.8245, 19.96898], [2.824537, -9e-06, 1.996898], [2.824537, -9e-06, 9.98449], [2.824537, -9e-06, 17.972082], [-3.7e-05, 2.824491, 1.996898], [-3.7e-05, 2.824491, 9.98449], [-3.7e-05, 2.824491, 17.972082], [2.824463, 9e-06, 5.990694], [2.824463, 9e-06, 13.978286], [3.7e-05, 2.824509, 5.990694], [3.7e-05, 2.824509, 13.978286], [3.7e-05, 2.824509, 21.965878], [1.143474, 1.68841, 24.022925], [1.11491, 1.637205, 32.357851], [1.086346, 1.586, 40.692777], [3.91368, 1.109702, 24.19768], [3.885116, 1.058497, 32.532606], [3.856552, 1.007292, 40.867532], [3.920821, 1.122503, 0.148071], [1.721038, 4.513696, 23.901539], [1.692474, 4.462491, 32.236465], [1.66391, 4.411286, 40.571391], [4.491243, 3.934988, 24.076293], [4.462679, 3.883783, 32.411219], [4.434115, 3.832578, 40.746145], [4.498384, 3.947789, 0.026684], [0.129251, 5.484654, 26.15504], [0.100687, 5.433449, 34.489966], [0.072123, 5.382244, 42.824892], [2.595751, 2.920249, 26.144726], [2.567187, 2.869044, 34.479652], [2.538623, 2.817839, 42.814578], [1.690561, 1.0773, 28.238711], [1.661997, 1.026095, 36.573637], [1.633433, 0.97489, 44.908563], [4.472703, 1.634022, 28.029364], [4.444139, 1.582817, 36.36429], [4.415575, 1.531612, 44.699216], [1.133451, 3.938171, 28.404781], [1.104887, 3.886966, 36.739707], [1.076323, 3.835761, 45.074633], [3.915592, 4.494892, 28.195433], [3.887028, 4.443687, 36.530359], [3.858464, 4.392482, 44.865285], [5.505467, 0.138744, 21.944179], [5.476903, 0.087539, 30.279105], [5.448339, 0.036334, 38.614031], [5.419775, -0.014871, 46.948957], [3.010403, 2.651943, 30.289418], [2.981839, 2.600738, 38.624344], [2.953275, 2.549533, 46.95927], [-0.007141, -0.012801, 24.049609], [-0.035705, -0.064006, 32.384535], [-0.064269, -0.115211, 40.719461], [2.817359, 2.811699, 24.049609], [2.788795, 2.760494, 32.384535], [2.760231, 2.709289, 40.719461], [2.8245, 2.8245, -0.0], [-0.021423, -0.038404, 28.217072], [-0.049987, -0.089609, 36.551998], [-0.078551, -0.140814, 44.886924], [2.803077, 2.786096, 28.217072], [2.774513, 2.734891, 36.551998], [2.745949, 2.683686, 44.886924], [2.803682, -0.030435, 26.16243], [2.775118, -0.08164, 34.497356], [2.746554, -0.132845, 42.832282], [0.068953, 2.861393, 26.140642], [0.040389, 2.810188, 34.475568], [0.011825, 2.758983, 42.810494], [2.831036, 0.004832, 21.936788], [2.802472, -0.046373, 30.271714], [2.773908, -0.097578, 38.60664], [2.745344, -0.148783, 46.941566], [5.537201, 2.710799, 30.293502], [5.508637, 2.659594, 38.628428], [5.480073, 2.608389, 46.963354]]}, "structure_after_relaxing_A": {"symbols": ["O", "O", "O", "O", "O", "O", "O", "O", "O", "O", "O", "O", "O", "O", "O", "O", "O", "O", "O", "O", "O", "O", "O", "O", "O", "O", "O", "O", "O", "O", "O", "O", "O", "Ti", "Ti", "Ti", "Ti", "Ti", "Ti", "Ti", "Ti", "Ti", "Ti", "Ti", "Ba", "Ba", "Ba", "Ba", "Ba", "Ba", "Ba", "Ba", "Ba", "Ba", "Ba", "O", "O", "O", "O", "O", "O", "O", "O", "O", "O", "O", "O", "O", "O", "O", "O", "O", "O", "O", "O", "O", "O", "O", "O", "O", "O", "O", "O", "O", "O", "O", "O", "O", "O", "O", "O", "O", "O", "O", "Zr", "Zr", "Zr", "Sn", "Sn", "Sn", "Sn", "Sn", "Sn", "Sn", "Sn", "Sn", "Sn", "Sr", "Sr", "Sr", "Pb", "Pb", "Pb", "Sr", "Sr", "Sr", "Sr", "Pb", "Pb", "Pb"], "cell": [[5.649, 0.0, 0.0], [0.0, 5.649, 0.0], [-0.092833, -0.166416, 49.054388]], "positions": [[1.287339, 1.223817, 48.948254], [1.412402, 1.412211, 7.987475], [1.467219, 1.429799, 15.981821], [4.236902, 1.412289, 7.987708], [4.293271, 1.390326, 15.986178], [1.329155, 4.152894, 48.895273], [1.412098, 4.236711, 7.987475], [1.46793, 4.216097, 15.978305], [4.236598, 4.236789, 7.987708], [4.294584, 4.251408, 15.98236], [0.024388, -0.023223, 1.978741], [0.000198, -4.3e-05, 9.98449], [0.009285, -0.01044, 17.978084], [2.807122, 2.827436, 2.006736], [2.824302, 2.824457, 9.98449], [2.818743, 2.82639, 17.979739], [1.397173, 1.361358, 3.983448], [1.412402, 1.412211, 11.981504], [1.383906, 1.368087, 19.997873], [4.26411, 1.362765, 3.970674], [4.236902, 1.412289, 11.981272], [4.192104, 1.426591, 19.963833], [1.433869, 4.185624, 3.994723], [1.412098, 4.236711, 11.981504], [1.36662, 4.256282, 20.020289], [4.218397, 4.186317, 3.981943], [4.236598, 4.236789, 11.981272], [4.161868, 4.234996, 19.996682], [-0.000486, -0.009403, 5.9985], [-0.000198, 4.3e-05, 13.978286], [2.828196, 2.812096, 5.984802], [2.824698, 2.824543, 13.978286], [2.833234, 2.759517, 21.940314], [-0.006212, 0.008402, -0.101129], [0.0, 0.0, 7.987592], [-0.097025, -0.001747, 15.980865], [2.8245, 2.8245, 7.987592], [2.725507, 2.824219, 15.983871], [0.004375, 0.106044, 3.957513], [0.0, 0.0, 11.981388], [0.098716, 0.00176, 19.983753], [2.82266, 2.934858, 4.002307], [2.8245, 2.8245, 11.981388], [2.926018, 2.817693, 19.992209], [2.827405, 0.024073, 1.983329], [2.824537, -9e-06, 9.98449], [2.826471, -0.00389, 17.975933], [0.001265, 2.849417, 1.9739], [-3.7e-05, 2.824491, 9.98449], [0.001068, 2.822684, 17.976599], [2.826616, 0.02074, 5.99695], [2.824463, 9e-06, 13.978286], [8.5e-05, 2.842265, 5.996204], [3.7e-05, 2.824509, 13.978286], [0.023824, 2.832733, 21.933853], [1.162252, 1.66605, 24.092132], [1.11491, 1.637205, 32.357851], [1.085688, 1.581966, 40.691445], [3.929745, 1.132715, 24.113525], [3.885116, 1.058497, 32.532606], [3.852124, 1.00099, 40.861926], [4.254902, 1.359812, -0.02672], [1.704364, 4.504537, 23.913034], [1.692474, 4.462491, 32.236465], [1.66274, 4.40764, 40.585428], [4.459121, 3.968803, 24.108666], [4.462679, 3.883783, 32.411219], [4.430863, 3.830914, 40.750887], [4.289483, 4.27408, -0.079604], [0.106479, 5.493395, 26.167157], [0.100687, 5.433449, 34.489966], [0.057988, 5.396942, 42.835086], [2.615017, 2.911901, 26.154898], [2.567187, 2.869044, 34.479652], [2.548951, 2.790791, 42.817943], [1.695576, 1.076477, 28.234731], [1.661997, 1.026095, 36.573637], [1.647089, 0.952754, 44.926915], [4.483053, 1.646465, 28.049777], [4.444139, 1.582817, 36.36429], [4.440024, 1.545927, 44.767018], [1.127101, 3.934441, 28.397333], [1.104887, 3.886966, 36.739707], [1.042866, 3.796633, 45.042712], [3.909959, 4.504763, 28.201946], [3.887028, 4.443687, 36.530359], [3.843925, 4.402648, 44.872482], [5.557012, 0.018296, 21.933856], [5.482975, 0.085979, 30.282422], [5.448339, 0.036334, 38.614031], [5.474783, -0.056421, 46.981274], [3.005486, 2.655598, 30.292164], [2.981839, 2.600738, 38.624344], [2.914892, 2.606605, 46.937953], [-0.001391, -0.008284, 24.066074], [-0.035705, -0.064006, 32.384535], [-0.067193, -0.117385, 40.723936], [2.816737, 2.818362, 24.059349], [2.788795, 2.760494, 32.384535], [2.759487, 2.704256, 40.717701], [2.823752, 2.832687, -0.06884], [-0.021428, -0.034559, 28.223375], [-0.049987, -0.089609, 36.551998], [-0.077319, -0.151805, 44.905817], [2.805413, 2.789832, 28.221811], [2.774513, 2.734891, 36.551998], [2.743147, 2.678785, 44.882706], [2.811869, -0.021007, 26.140141], [2.775118, -0.08164, 34.497356], [2.742438, -0.139699, 42.831126], [0.071585, 2.866695, 26.164591], [0.040389, 2.810188, 34.475568], [0.008549, 2.750528, 42.827687], [2.871651, 0.006242, 21.88528], [2.80196, -0.041936, 30.273731], [2.773908, -0.097578, 38.60664], [2.728401, -0.172785, 47.012069], [5.539071, 2.715504, 30.295476], [5.508637, 2.659594, 38.628428], [5.484684, 2.588373, 46.982058]]}}, "run_times": ["r²SCAN relaxation of a strained layer in the DFT code, 4 runs (20 atoms): 22 to 76 s each on 16 vCPUs (AMD EPYC, Intel Xeon).", "r²SCAN bands and permittivity of a strained layer in the DFT code, 2 runs (20 atoms): 106 to 212 s each on 16 vCPUs (Intel Xeon).", "r²SCAN, HSE06, dielectric-dependent hybrid and spin–orbit levels of a strained layer in the DFT code, 2 runs (20 atoms): 122 to 189 s each on 16 vCPUs (AMD EPYC).", "r²SCAN relaxation of the superlattice (120 atoms): 433 s on 16 vCPUs (Intel Xeon)."]}